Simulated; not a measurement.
{"film": "TiSi2", "face": "C49-TiSi₂(021)", "precursor": "TiCl4", "co_reactants": ["SiCl4", "H2"], "about": "A calculated cycle of thermal atomic layer deposition (ALD), in growth on one face of the film itself, so it says nothing of nucleation on another material. Its values are calculated, and use a measurement only where they say so. The precursor and the process may never have been tried, and volatility wasn't calculated. * marks an adsorbed species, (g) a gas and (s) a solid. Formulas show which atoms are joined, and no multiple bonds.", "caveat": "In rev-vdW-DF2's tests of this slab with Cl, CO and an adatom, a finer k-mesh than the energies' moved an energy of adsorption by up to 0.010 eV (0.7%), a wider cell (where the site was the same) by 0.01 eV (0.8%), and more held layers by 0.04 eV (3.3%), where the percentages are of those energies' mean size. By rev-vdW-DF2's static energies this ending would take up more Si even at the film's Si-poor limit, so a lone fragment here binds to a face that would probably be partly covered. The solid TiSi2 of a cycle's reactions is the usual form, against which this one's static energy is -0.015 eV an atom in rev-vdW-DF2. The film is taken to be this form of the crystal, though it may grow in another, or be amorphous.", "series": ["Thermal ALD on C49-TiSi₂(021) with SiCl4 and then H2, in which the metal's precursor changes", "Thermal ALD on C49-TiSi₂(021) from TiCl4, in which the co-reactant changes", "Thermal ALD from TiCl4 and SiCl4 and then H2, in which the film or its face changes"], "conditions": "TiCl4 at 10 Pa for 2 s, then SiCl4 at 100 Pa for 10 s, then H2 at 100 Pa for 10 s, each followed by 5 s in vacuum.", "method": {"slab": "The slab was cut from the crystal at rev-vdW-DF2's lattice (a = 3.537, b = 13.585, c = 3.572 Å), and is 8.6 Å thick, with its lowest 56% of atoms held and Si outermost. In rev-vdW-DF2 it had the lowest surface energy, by only 0.1%, of 34 endings of 9 low-index faces that aren't polar, each in its smallest cell, at chemical potentials midway between those of the film's equilibria with its two neighbouring solids.", "dft": "Plane-wave PAW DFT in our DFT code. Each adsorbed fragment and each step was calculated alone on a slab about 11 to 14 Å wide. Learned potentials proposed poses and paths, and rev-vdW-DF2 gave the structures and the adsorbates' harmonic vibrations. r²SCAN+rVV10, optB88-vdW and RPBE are single points on those. optB88-vdW is close kin to rev-vdW-DF2, so their agreement shows little. RPBE has no dispersion, and can leave a molecule unbound on those structures, which acts as a false barrier to its landing, so its kinetics means little for bulky precursors.", "network": "The steps were listed by rule: the loss of each ligand, the scissions of small fragments, chosen transfers of H and of ligands, and the ways to volatile products. A step outside that list may be faster. A metal complex or silane that any of our cycles doses is taken only in the pose in which it lands, even where a step makes it on the face. Some have a form that is lower by 0.2 to about 2 eV, so such a step can be far too slow.", "rates": "Harmonic transition-state theory, on the adsorbates' own modes less a saddle's lowest, with those under 50 cm⁻¹ raised to that, and ideal gases with their full entropy. There's no tunnelling, and equivalent paths count once. Diffusion and a molecule's landing in its adsorbed state are assumed to have no barrier. An atom joins or leaves a solid, with no barrier, as a bare adatom. On a flat face a lone one usually lies well above the solid, so the last ligand may leave more easily at a real step or island. A metal atom can also do so with one of the face's O, as at a kink, and in a further run with one halogen. Either can give etching, which may or may not be real. Where DFT's layers of a compound film's own elements, or of Al or Zn, gather into islands, atoms also pass straight between those and the solids, which can speed etching as well as growth, though a step's values are a lone adatom's. Other atoms first have to leave theirs.", "simulation": "Our own mean-field rate equations, with 15 sites a nm² and nothing fitted to measurements, ran from the clean face for up to 100 cycles. Residues can go on building up for thousands, so even a growth that isn't marked as still changing may later fall, or stop. By-products never return, one with a metal, Si or B but no C or H leaves no faster than its vapour pressure in that functional allows (where it isn't also a reactant, and the calculated solids and 100 Pa of O2 can make it up; RPBE's is often many powers of ten above the others', and can give false etching), and the face keeps its structure. In a cycle, residues stay on top and block the face, and a solid that their chemical potentials favour is only noted. The precursor was also run by itself, on the steps that all its cycles on this face share, and once more with its metal's carbides, nitrides, oxides and phosphides free to grow and one atomic layer of the film within reach. Any carbon of its own can also become graphite, with no barrier, in a third such run, and in no other. In those three its own O, and its N except on a nitride, are crowded as its other fragments are. No other solid has a surface of its own, so the model can miss the growth of an oxide that ends a real window. The cycles ended sooner only where they repeated exactly, or were very slow to integrate. Any others are marked as still changing if their deposit varied by over 5% plus 0.005 atoms a nm² in the last 30, unless they swing. A swing's mean can depend on the time steps. The metal and each calculated compound of the film's two elements can grow, with no barrier to nucleation or to mixing, though a bare metal atom reaches a compound only through its pure solid, and one atomic layer of the earlier film can react in each cycle, or in the whole of a reactant's run by itself. Many windows rest on that depth. Si or B that nothing takes up stays adsorbed, so its dose limits itself by assumption. Bare foreign adatoms that are under 1e-20 a site name no solid, unless the face also holds islands of them, or bare carbon chains.", "crowding": "A fragment's binding weakens as in DFT's layers of it, or of one with the same two or more atoms other than H, and steeply beyond the densest, which a small cell can make too sharp for a large ligand. Any other, and NH3, is raised by the layer's spreading pressure times its van der Waals footprint, and if it's volatile by at most its binding. Any attraction in DFT's layers is left out, unless single atoms gather into islands. A gas with a calculated vapour pressure counts as volatile above 1e-4 Pa, a sharp switch that can itself start or stop the growth. Only this cycle's own layers lend their curves, so another cycle on this face may crowd the same fragment differently. A molecule that may lie on top of the layer takes almost no room, so one that evaporates slowly can pile up past a layer. A metal complex's saddle is raised as its reactants are, and any other by the mean of its two sides. There are no hydrogen bonds between unlike species, so NH3 and H2O are hindered too much. In 5678 of our rev-vdW-DF2 calculations of a fragment or a saddle in a layer of another, made after this rule was chosen, the mean rise was 0.52 eV, and 0.80 eV by this rule, whose mean error was 0.50 eV (77% of the rises' mean size). 40% of those layers were of O, CO, Cl or F, and 75% on pure metals. A full layer can jam, since a step's products need their whole size in it, which can give a false lack of growth. Growth can be very sensitive to those sizes: making one residue 7% smaller cut one cycle's a hundredfold, and giving fragments that differ only in H their own sizes, in place of one, moved some onsets by over 200 K, in several functionals alike. The model also assumes that H crowds only H, that bare metal atoms crowd only each other, that a co-reactant's own O, N, halogen, Si, B, Al or Zn species crowd only each other (but for O beside a halide or oxide precursor), and that all the rest crowd each other. In DFT's layers those groups do crowd each other. The assumption stands in for a real layer's defects and for reactions on top of it, so the groups' amounts can add up to more than a real face holds. One further run has a single group."}, "checks_against_measurements": ["This model missed our pass mark against published processes (70% of each outcome right, and temperatures within 50 K, better than guessing their median and 75% in order). So did an earlier version, whose cases guided its changes. It ran at its own doses, on flat faces, and is fitted to no case, but wasn't built blind to any. Growth counted, self-limited or not, at any temperature that the paper tried, unless one foreign solid stayed favoured. The figures are rev-vdW-DF2's. Its new cases are too few for a pass. Of 6 processes that grew the metal, it grew it in 3, but all of those are just old cases with one more dose. In 6 that grew an oxide or a nitride, it grew no metal, but nothing else either. For 7 precursors, its temperatures of decomposition were a mean 219 K from the published ones (42% of the absolute temperature; +162 K with its sign), or 120 K (23%; +40 K) if their carbon can become graphite, against 85 K for guessing their median. Many of the published ones are only upper bounds, and one is disputed. On the old cases, which are no test of the changes, it grew the metal in 19 of the 24 that did (RPBE in 4, and rev-vdW-DF2 in 2 if every adsorbate crowds every other), and wrongly in 3 of the 11 that didn't. It was off by 78 K (16%; +58 K) in 18 lowest reported temperatures of growth, against 47 K for guessing, and by 267 K (50%; +255 K) in 8 of decomposition, or 126 K (24%; +37 K) with graphite, against 86 K. Temperatures outside 50 to 650 °C count as those ends, and without graphite 9 of the 15 precursors didn't decompose below 650 °C. Most of the processes that grew the metal burn the ligands of Ru, Rh or Ir, and none confirms the model's growth from a chloride, or of a silicide or an aluminide.", "The model also missed our pass mark on published processes for Co, Cu, Ni, Pt, W and four nitrides, with no silicide or aluminide among them. They were listed beforehand, but the model was then changed after runs on closely related cycles, and a few weren't calculated. In rev-vdW-DF2 it grew the metal in 13 of 15 that did (7 if every adsorbate crowds every other, and 4 in RPBE), though two of those were only a Cu precursor's own decomposition. The count stayed at 13 until more of nitrogen's steps were added, which made it 14, but that came after these results had been seen, so the gain is no test. It grew the metal in just 2 of 12 more that had been set aside as poorer tests. It grew a conducting nitride in 2 of 10 that did, and only from 450 °C. Of 28 that gave an oxide, another nitride or nothing, it wrongly grew the conductor in 11 (4 with that crowding), and nothing in 14. With O₂ or O₃ as the only co-reactant, all 12 processes of Co, Cu, Ni and W really gave oxides, but it gave the metal in 7. It was off by a mean 122 K (23% of the absolute temperature; +89 K with its sign) in 11 lowest reported temperatures of growth, most of all on the nitrides, against 79 K for guessing their median. In 11 temperatures of decomposition, many only bounds and none on Cu or Ni, it was off by 264 K (51%; +264 K), or 135 K (26%; +84 K) with graphite, against 66 K. Those figures count as 650 °C the 2 that didn't grow below that, and the 7 that didn't decompose (1 with graphite).", "Against the tabulated enthalpies of 26 whole reactions of 12 precursors (halides, carbonyls and RuO₄), for each molecule of precursor, the mean absolute error was 1.57 eV (47% of the mean size) in rev-vdW-DF2, 1.59 (47%) in r²SCAN+rVV10, 1.94 (57%) in optB88-vdW and 1.76 (52%) in RPBE. Every one was too far uphill in every method, so the methods' spread doesn't show this error. VASP repeated three of them in all but RPBE, and was a further 0.05 to 0.36 eV uphill (2% to 13% of the error). In rev-vdW-DF2, 93 differences between them of over 0.3 eV (5.1 on average) were 15% off, and 95% had the right sign. So rev-vdW-DF2 missed our pass mark (0.5 eV and 15%). For 3 that burn two precursors' ligands, the mean absolute error was 5.53 eV (8.9% of the mean size) in rev-vdW-DF2, 4.46 (7.1%) in r²SCAN+rVV10, 5.67 (9.1%) in optB88-vdW and 4.88 (7.8%) in RPBE. So rev-vdW-DF2 missed our pass mark (the same).", "Against 15 barriers of small molecules on Ru, Rh, Ir and NiAl, derived from measurements (three are those of functionals that match molecular beams, one of them RPBE), the mean absolute error was 0.41 eV (46% of the mean size) in rev-vdW-DF2, 0.50 (55%) in r²SCAN+rVV10, 0.35 (39%) in optB88-vdW and 0.16 (18%) in RPBE. On average rev-vdW-DF2 put the 7 from the gas 0.56 eV (77%) too low, the 5 splittings on the surface 0.29 eV (31%) too low and the 3 recombinations 0.28 eV (22%) too high. In rev-vdW-DF2, 29 differences between them of over 0.2 eV (0.87 on average) were 58% off, and 86% had the right sign. So rev-vdW-DF2 missed our pass mark (0.2 eV and 25%, with differences under 50% off and 85% right in sign). RPBE met it. Trends between faces are barely tested. No measured case had a halogen, a precursor or a large ligand, or was on Mo or a silicide.", "Against 9 binding energies of H, O and small molecules on Ru, Rh and Ir, derived from measurements, the mean absolute error was 0.33 eV (29% of the mean size) in rev-vdW-DF2, 0.49 (43%) in r²SCAN+rVV10, 0.33 (29%) in optB88-vdW and 0.29 (25%) in RPBE. In rev-vdW-DF2, all of them were too strong. RPBE's error is mostly that of NH₃ and two alkanes, which it binds too weakly or not at all. In rev-vdW-DF2, 7 differences between them of over 0.2 eV (0.61 on average) were 25% off, and 100% had the right sign. So rev-vdW-DF2 missed our pass mark (0.2 eV and 25%, with differences under 50% off and 85% right in sign). Trends between faces are barely tested. No measured case had a halogen, a precursor or a large ligand, or was on Mo or a compound."], "this_network": {"fragments": 25, "steps": {"with a saddle": 29, "with no saddle on their lowest proposed path": 1, "with an estimated top": 3, "dropped, since a fragment of theirs falls apart by itself": 1}, "layers": 7}, "how_steps_are_given": "Each functional's list is the reaction energy and the barrier (electronic, in eV), and log10 of the rate constant per second at 200, 300 and 400 °C. All are for the bare face, and count from reactants that lie apart, so crowding changes them. A rate is the constant times each reactant's coverage, and a landing's is for one site at its dose's pressure. The bonds and the prefactor are rev-vdW-DF2's, and the prefactor goes with the electronic barrier at 300 °C. The lists of fastest steps rank only scissions, chosen transfers and desorption, and not additions or most other reverse steps, which may be faster.", "cycle": {"simulation": "rev-vdW-DF2's at 400 °C", "outcome": "no growth of TiSi2", "route": "A closed route for one unit of film, which doesn't run at any useful rate. It's pieced together from the commonest steps in any of that simulation's cycles, with a preference for taking up a co-reactant and for ordinary by-products.", "net": {"reaction": "TiCl4(g) + 2 SiCl4(g) + 6 H2(g) → TiSi2(s) + 12 HCl(g)", "electronic energy, and free energy at 200, 300 and 400 °C with each gas at 1 bar, in eV": {"rev-vdW-DF2": [9.03, 6.76, 6.29, 5.81], "r²SCAN+rVV10": [9.66, 7.39, 6.91, 6.44], "optB88-vdW": [9.89, 7.62, 7.14, 6.67], "RPBE": [8.6, 6.33, 5.85, 5.38]}, "agreement": "The functionals agree on the sign at 300 °C, where they differ by up to 1.29 eV, or 20% of its mean size.", "by_other_methods": {"about": "Enthalpy at 298 K, partly from measurement. The gases and the solid's free atoms are in each method, in Gaussians, with rev-vdW-DF2's vibrations. The atoms condense by their elements' measured enthalpies of sublimation (CRC Handbook, 2000), and a compound forms from its elements in rev-vdW-DF2. It has no spin–orbit coupling, whose lowering of a heavy atom would put deposition further downhill. No rate or simulation uses it. Against the tabulated enthalpies of 12 reductions of gaseous halides and oxides by H₂, the mean absolute error was 0.46 eV (20% of the mean size) in ωB97M-V, 0.55 (23%) in ωB97M(2) and 0.35 (15%) in CCSD(T). So ωB97M-V missed our pass mark (0.5 eV and 15%). On the 26 reactions by which the slabs' methods were checked, the mean absolute error was 0.72 eV (21% of the mean size) in ωB97M-V, 0.85 (25%) in ωB97M(2) and 0.32 (9.4%) in CCSD(T). On the 3 that burn ligands, the mean absolute error was 1.68 eV (2.7% of the mean size) in ωB97M-V, 1.68 (2.7%) in ωB97M(2) and 0.32 (2.1%) in CCSD(T) (on the 1 that gave a value). No scored case had Rh or Ir.", "enthalpy_at_25_°C_eV": {"CCSD(T)": 8.23, "ωB97M-V": 8.08, "ωB97M(2)": 8.31}}}, "doses": [{"dose": "TiCl4", "sum": "2/3 TiSi2(s) + TiCl4(g) → 1/3 Ti5Si4(s) + 4 Cl*", "steps": [{"step": "TiCl4(g) → TiCl4*", "rev-vdW-DF2": [-0.44, 0.0, 3.8, 3.7, 3.7], "r²SCAN+rVV10": [-0.45, 0.0, 3.8, 3.7, 3.7], "optB88-vdW": [-0.56, 0.0, 3.8, 3.7, 3.7], "RPBE": [0.24, 0.24, -2.0, -1.3, -0.8]}, {"step": "TiCl4* → TiCl3* + Cl*", "rev-vdW-DF2": [-1.39, 0.0, 12.5, 12.4, 12.3], "r²SCAN+rVV10": [-1.55, 0.0, 12.9, 12.7, 12.6], "optB88-vdW": [-1.29, 0.02, 11.7, 11.8, 11.8], "RPBE": [-0.34, 0.54, 6.2, 7.2, 7.9], "bonds_at_the_saddle": "Ti–Cl 2.37 Å", "log10_prefactor": 12.4}, {"step": "TiCl3* → TiCl2* + Cl*", "rev-vdW-DF2": [-0.18, 0.45, 8.2, 9.0, 9.6], "r²SCAN+rVV10": [-0.18, 0.53, 7.3, 8.3, 9.0], "optB88-vdW": [-0.02, 0.43, 8.4, 9.2, 9.7], "RPBE": [-0.4, 0.09, 12.0, 12.2, 12.3], "bonds_at_the_saddle": "Ti–Cl 3.35 Å", "log10_prefactor": 13.0}, {"step": "TiCl2* → TiCl* + Cl*", "rev-vdW-DF2": [-0.32, 0.29, 9.6, 10.2, 10.5], "r²SCAN+rVV10": [-0.4, 0.14, 11.2, 11.5, 11.7], "optB88-vdW": [-0.3, 0.27, 9.9, 10.4, 10.7], "RPBE": [-0.35, 0.02, 12.5, 12.6, 12.6], "bonds_at_the_saddle": "Ti–Cl 3.16 Å", "log10_prefactor": 12.7}, {"step": "TiCl* → Ti* + Cl*", "rev-vdW-DF2": [0.67, 1.21, -0.9, 1.4, 2.9], "r²SCAN+rVV10": [0.66, 1.35, -2.4, 0.1, 1.9], "optB88-vdW": [0.74, 1.2, -0.8, 1.4, 3.0], "RPBE": [0.89, 1.53, -4.3, -1.5, 0.5], "bonds_at_the_saddle": "Ti–Cl 2.95 Å", "log10_prefactor": 12.0}, {"step": "Ti* → Ti(s)", "reaction_energy_eV": {"rev-vdW-DF2": 0.47, "r²SCAN+rVV10": 0.6, "optB88-vdW": 0.43, "RPBE": 0.49}}, {"step": "5/6 TiSi2(s) → 1/6 Ti5Si4(s) + Si*", "times": "4/5", "reaction_energy_eV": {"rev-vdW-DF2": 0.17, "r²SCAN+rVV10": 0.1, "optB88-vdW": 0.05, "RPBE": 0.15}}, {"step": "5/4 Ti(s) + Si* → 1/4 Ti5Si4(s)", "times": "4/5", "reaction_energy_eV": {"rev-vdW-DF2": -1.78, "r²SCAN+rVV10": -1.89, "optB88-vdW": -1.71, "RPBE": -1.73}}]}, {"dose": "SiCl4", "sum": "1/3 Ti5Si4(s) + 2 SiCl4(g) → 5/3 TiSi2(s) + 8 Cl*", "steps": [{"step": "SiCl4(g) → SiCl4*", "times": "2", "rev-vdW-DF2": [-0.35, 0.0, 4.8, 4.8, 4.6], "r²SCAN+rVV10": [-0.36, 0.0, 4.8, 4.8, 4.6], "optB88-vdW": [-0.46, 0.0, 4.8, 4.8, 4.7], "RPBE": [0.19, 0.19, -0.5, 0.0, 0.5]}, {"step": "SiCl4* → SiCl3* + Cl*", "times": "2", "note": "Its top is the highest of several saddles.", "rev-vdW-DF2": [-1.21, 0.52, 6.8, 7.8, 8.4], "r²SCAN+rVV10": [-1.3, 0.63, 5.7, 6.8, 7.6], "optB88-vdW": [-1.15, 0.56, 6.4, 7.5, 8.2], "RPBE": [-0.62, 0.99, 1.8, 3.6, 4.9], "bonds_at_the_saddle": "Cl–Si 2.14 Å", "log10_prefactor": 12.4}, {"step": "SiCl3* → SiCl2* + Cl*", "times": "2", "rev-vdW-DF2": [-0.6, 0.35, 8.8, 9.5, 9.9], "r²SCAN+rVV10": [-0.65, 0.55, 6.8, 7.8, 8.5], "optB88-vdW": [-0.5, 0.42, 8.1, 8.8, 9.4], "RPBE": [-0.47, 0.42, 8.1, 8.9, 9.4], "bonds_at_the_saddle": "Cl–Si 2.39 Å", "log10_prefactor": 12.6}, {"step": "SiCl2* → SiCl* + Cl*", "times": "2", "rev-vdW-DF2": [-0.72, 0.4, 8.2, 9.0, 9.5], "r²SCAN+rVV10": [-0.73, 0.6, 6.2, 7.3, 8.0], "optB88-vdW": [-0.6, 0.45, 7.7, 8.5, 9.1], "RPBE": [-0.56, 0.66, 5.4, 6.7, 7.5], "bonds_at_the_saddle": "Si–Cl 2.38 Å", "log10_prefactor": 12.5}, {"step": "SiCl* → Cl* + Si*", "times": "2", "rev-vdW-DF2": [-0.18, 0.71, 5.0, 6.3, 7.2], "r²SCAN+rVV10": [-0.22, 0.82, 3.9, 5.4, 6.4], "optB88-vdW": [-0.23, 0.74, 4.7, 6.0, 7.0], "RPBE": [0.05, 0.78, 4.3, 5.7, 6.7], "bonds_at_the_saddle": "Si–Cl 2.57 Å", "log10_prefactor": 12.6}, {"step": "1/6 Ti5Si4(s) + Si* → 5/6 TiSi2(s)", "times": "2", "reaction_energy_eV": {"rev-vdW-DF2": -0.17, "r²SCAN+rVV10": -0.1, "optB88-vdW": -0.05, "RPBE": -0.15}}]}, {"dose": "H2", "sum": "6 H2(g) + 12 Cl* → 12 HCl(g)", "steps": [{"step": "H2(g) → H2*", "times": "6", "rev-vdW-DF2": [-0.05, 0.0, 5.8, 5.7, 5.7], "r²SCAN+rVV10": [-0.04, 0.0, 5.8, 5.7, 5.7], "optB88-vdW": [-0.06, 0.0, 5.8, 5.7, 5.7], "RPBE": [0.01, 0.01, 5.8, 5.7, 5.7]}, {"step": "H2* → 2 H*", "times": "6", "note": "Its top is the highest of several saddles.", "rev-vdW-DF2": [-0.77, 0.18, 8.2, 8.5, 8.7], "r²SCAN+rVV10": [-0.99, 0.16, 8.4, 8.7, 8.9], "optB88-vdW": [-0.72, 0.2, 8.0, 8.4, 8.6], "RPBE": [-0.57, 0.27, 7.2, 7.7, 8.1], "bonds_at_the_saddle": "H–H 0.77 Å", "log10_prefactor": 10.1}, {"step": "Cl* + H* → HCl*", "times": "12", "rev-vdW-DF2": [1.66, 1.71, -4.5, -1.3, 0.9], "r²SCAN+rVV10": [1.87, 1.92, -6.7, -3.1, -0.7], "optB88-vdW": [1.63, 1.7, -4.3, -1.2, 1.0], "RPBE": [1.31, 1.49, -2.0, 0.7, 2.6], "bonds_at_the_saddle": "Cl–H 1.43 Å", "log10_prefactor": 13.7}, {"step": "HCl* → HCl(g)", "times": "12", "rev-vdW-DF2": [0.25, 0.25, 11.9, 12.2, 12.4], "r²SCAN+rVV10": [0.24, 0.24, 11.9, 12.2, 12.4], "optB88-vdW": [0.28, 0.28, 11.5, 11.9, 12.2], "RPBE": [0.01, 0.01, 13.0, 13.1, 13.1], "log10_prefactor": 14.4}]}]}, "competing_reactions": {"fastest_steps_of_each_reactant_and_ligand": {"TiCl4*": [{"step": "TiCl4* → TiCl3* + Cl*", "values": "as above"}, {"step": "TiCl4* → TiCl4(g)", "rev-vdW-DF2": [0.44, 0.44, 11.6, 12.2, 12.6], "r²SCAN+rVV10": [0.45, 0.45, 11.5, 12.1, 12.5], "optB88-vdW": [0.56, 0.56, 10.3, 11.2, 11.7], "RPBE": [-0.24, 0.0, 13.0, 13.1, 13.1], "log10_prefactor": 16.1}, {"step": "TiCl4* + SiCl3* → TiCl3* + SiCl4*", "note": "Its top isn't a converged saddle, but is held where a learned potential's was. In DFT further bonds parted beyond its top.", "rev-vdW-DF2": [-0.18, 0.02, 11.8, 11.9, 11.9], "r²SCAN+rVV10": [-0.26, 0.03, 11.7, 11.8, 11.8], "optB88-vdW": [-0.14, 0.0, 12.1, 12.1, 12.1], "RPBE": [0.28, 0.28, 8.4, 9.0, 9.5], "log10_prefactor": 12.1}], "SiCl4*": [{"step": "SiCl4* → SiCl4(g)", "rev-vdW-DF2": [0.35, 0.35, 12.5, 13.0, 13.1], "r²SCAN+rVV10": [0.36, 0.36, 12.5, 12.9, 13.1], "optB88-vdW": [0.46, 0.46, 11.4, 12.1, 12.5], "RPBE": [-0.19, 0.0, 13.0, 13.1, 13.1], "log10_prefactor": 16.1}, {"step": "SiCl4* → SiCl3* + Cl*", "values": "as above"}], "H2*": [{"step": "H2* → H2(g)", "rev-vdW-DF2": [0.05, 0.05, 11.1, 11.0, 11.0], "r²SCAN+rVV10": [0.04, 0.04, 11.2, 11.1, 11.0], "optB88-vdW": [0.06, 0.06, 11.0, 10.9, 10.9], "RPBE": [-0.01, 0.0, 11.7, 11.5, 11.4], "log10_prefactor": 11.5}, {"step": "H2* → 2 H*", "values": "as above"}, {"step": "H2* + Cl* → HCl* + H*", "rev-vdW-DF2": [0.89, 1.4, -4.9, -2.3, -0.6], "r²SCAN+rVV10": [0.87, 1.47, -5.5, -2.9, -1.0], "optB88-vdW": [0.91, 1.44, -5.2, -2.6, -0.8], "RPBE": [0.74, 1.49, -5.7, -3.0, -1.2], "bonds_at_the_saddle": "H–H 0.86 Å, H–Cl 1.77 Å", "log10_prefactor": 10.0}]}, "the_precursor_alone": {"about": "One dose and purge of the precursor on the clean face at 400 °C, in rev-vdW-DF2's simulation.", "gases_given_off_less_taken_up_per_nm2": {"TiCl4(g)": -2.2, "TiCl3(g)": 2.0, "SiCl2(g)": 0.03}, "left_on_each_nm2": {"Si*": 3.8, "Cl*": 2.5, "TiCl*": 0.3}, "one_of_its_routes": "TiCl4(g) → TiCl3(g) + Cl*", "steps": [{"step": "TiCl4(g) → TiCl4*", "values": "as above"}, {"step": "TiCl4* → TiCl3* + Cl*", "values": "as above"}, {"step": "TiCl3* → TiCl3(g)", "rev-vdW-DF2": [2.46, 2.46, -7.1, -2.7, 0.3], "r²SCAN+rVV10": [2.42, 2.42, -6.6, -2.3, 0.6], "optB88-vdW": [2.48, 2.48, -7.3, -2.9, 0.2], "RPBE": [0.9, 0.9, 9.5, 11.0, 12.0], "log10_prefactor": 18.9}]}, "by_thermodynamics": {"about": "Each reactant's most favourable overall reaction by itself or with the film, whatever its rate, among the calculated solids and this network's gases, by rev-vdW-DF2's free energy at 300 °C.", "TiCl4": "none", "SiCl4": {"reaction": "TiSi2(s) + SiCl4(g) → 3 Si(s) + TiCl4(g)", "electronic energy, and free energy at 200, 300 and 400 °C with each gas at 1 bar, in eV": {"rev-vdW-DF2": [-0.27, -0.35, -0.36, -0.38], "r²SCAN+rVV10": [-0.23, -0.3, -0.32, -0.34], "optB88-vdW": [-0.7, -0.78, -0.79, -0.81], "RPBE": [-0.36, -0.43, -0.45, -0.47]}, "agreement": "The functionals agree on the sign at 300 °C, where they differ by up to 0.47 eV, or 98% of its mean size."}, "H2": "none"}, "decomposition_in_the_gas": {"method": "Single points in Gaussian bases in our DFT code, on PBE0-D3(BJ) structures, for the single steps that a search with the learned potential OrbMol-v2 found likeliest. Saddles have transition-state theory's rates, and bonds that break without one a ceiling, from rejoining at every collision. The rates are for 10 Pa of the vapour in 100 Pa of N2, and are forward ones alone, so less is lost where the products rejoin. Surfaces, chains and routes of several steps aren't counted, and can be far faster. Against 5 measured rates of silanes' and aluminium alkyls' eliminations at high pressure, the rates were off by a mean factor of 18.1 in ωB97M-V, 19.8 in PBE0-D3(BJ) and 86.0 in r²SCAN-D4. As free-energy barriers, in ωB97M-V, 8 differences between them of over 0.2 eV (0.68 on average) were 29% off, and 100% had the right sign. So ωB97M-V missed our pass mark (tenfold, with differences under 50% off and 85% right in sign). No transition metal's rate was checked, nor the slowing at low pressure. These rates aren't in the simulation.", "TiCl4": {"fastest_at_400_°C": "TiCl4 → TiCl3 + Cl", "log10 of a ceiling on the calculated channels' forward rate per second at 200, 300 and 400 °C": {"ωB97M-V": [-22.1, -15.8, -11.4], "PBE0-D3(BJ)": [-23.9, -17.2, -12.6], "r²SCAN-D4": [-27.6, -20.2, -15.1], "ωB97M(2)": [-24.8, -17.9, -13.2], "CCSD(T)": [-24.4, -17.6, -13.0]}}, "SiCl4": {"fastest_at_400_°C": "SiCl4 → SiCl3 + Cl", "log10 of a ceiling on the calculated channels' forward rate per second at 200, 300 and 400 °C": {"ωB97M-V": [-33.7, -25.2, -19.3], "PBE0-D3(BJ)": [-31.8, -23.6, -18.0], "r²SCAN-D4": [-31.6, -23.5, -17.9], "ωB97M(2)": [-33.3, -24.9, -19.1], "CCSD(T)": [-32.7, -24.4, -18.6]}}, "H2": {"fastest_at_400_°C": "H2 → 2 H", "log10 of a ceiling on the calculated channels' forward rate per second at 200, 300 and 400 °C": {"ωB97M-V": [-39.8, -31.6, -25.8], "PBE0-D3(BJ)": [-38.0, -30.1, -24.5], "r²SCAN-D4": [-39.4, -31.3, -25.6], "ωB97M(2)": [-39.8, -31.6, -25.8], "CCSD(T)": [-40.2, -31.9, -26.1]}}}}, "simulated_growth": {"about": "Simulated every 25 °C. Growth is the metal's atoms a nm² in the last cycle, and counts from 0.15. It's unlimited, as in chemical vapour deposition, if it's over 30 or if a dose of the precursor by itself still deposits over a quarter as much after 200 to 1,900 s of it, on the shared steps, which lack any traps or routes that this cycle's add. That deposit may then still be changing, by tenfold or more. What one reactant deposits otherwise is named at about that share, and etching is a net loss of the metal. Such rates assume an endless supply of gas. Self-limited growth needn't be saturated, since the cycle may clear the residues that stop a reactant by itself. A window is where growth is self-limited, the metal's share of the deposit is within 9 at.% of the film's, the precursor doesn't go on depositing with its residues, and no foreign solid is named. One is named only if it's favoured at the end of every dose (in unlimited growth, of the precursor's), among the elements and the incomplete set of compounds, nearly all binary, that were calculated. The face also has to hold over one atom a nm² of each of its foreign elements, even if only in whole ligands, so a solid may be favoured within a window too. Of several, the one that gains most for each of its atoms is named, though another may be more stable. All four functionals put every checked deposition from a halide, a carbonyl or RuO4 too far uphill, by about half of its enthalpy's mean size, so a lack of growth, or etching, may be false even where they agree.", "rev-vdW-DF2": {"outcomes": {"50 °C": "no growth of TiSi2, with solid TiCl3 favoured", "75 to 425 °C": "no growth of TiSi2", "450 to 500 °C": "etching", "525 to 650 °C": "etching; a dose converts or removes nearly all of the main solid within reach, so the amounts may depend on that assumed depth"}, "°C": [100, 150, 200, 250, 300, 350, 400], "Ti in a cycle": [0, 0, 0, 0, 0.015, 0.04, 0], "Si in a cycle": [0, 0, 0, 0, 0.0089, 0.041, -0.0065], "Ti from the precursor alone": [0, 0.0095, 0, 0, -0.011, -0.022, "etches all within reach"], "at_400_°C_where_the_cycles_give_no_growth": {"left_on_each_nm2": {"Si*": 3.8, "Cl*": 0.64}, "most_limiting_step": "Cl* + H* → HCl*, in the dose and purge of H2. Its barrier on the bare face is 1.71 eV. Made ten times faster both ways, it raises the growth a few cycles later from -0.0032 to 0.11, the most of 10 tried that pile up no residue. Over the last 20 of 200 more cycles the mean growth is 0.034 with that haste, and -0.0032 without."}}, "r²SCAN+rVV10": {"outcomes": {"50 to 350 °C": "no growth of TiSi2", "375 to 475 °C": "etching", "500 to 650 °C": "etching; a dose converts or removes nearly all of the main solid within reach, so the amounts may depend on that assumed depth"}, "°C": [100, 150, 200, 250, 300, 350, 400], "Ti in a cycle": [0, 0, 0, -0.022, -0.019, -0.098, -0.34], "Si in a cycle": [0, 0, 0, 0, -0.038, -0.2, -0.67], "Ti from the precursor alone": [0, 0, 0.0058, -0.04, -0.024, "etches all within reach", "etches all within reach"], "still_changing_in_the_last_cycle": "275 to 300 °C", "at_350_°C_where_the_cycles_give_no_growth": {"left_on_each_nm2": {"Si*": 9.7, "Cl*": 3.7}}}, "optB88-vdW": {"outcomes": {"50 to 75 °C": "no growth of TiSi2, with solid TiCl3 favoured", "100 to 375 °C": "no growth of TiSi2", "400 to 475 °C": "etching", "500 to 650 °C": "etching; a dose converts or removes nearly all of the main solid within reach, so the amounts may depend on that assumed depth"}, "°C": [100, 150, 200, 250, 300, 350, 400], "Ti in a cycle": [0, -0.0063, 0, 0, 0, -0.038, -0.33], "Si in a cycle": [0, 0.0063, 0, 0, 0, -0.069, -0.66], "Ti from the precursor alone": [0, 0.015, 0, 0, -0.019, "etches all within reach", "etches all within reach"], "at_375_°C_where_the_cycles_give_no_growth": {"left_on_each_nm2": {"Si*": 4.3, "Cl*": 0.98}}}, "RPBE": {"outcomes": {"50 to 650 °C": "no growth of TiSi2"}, "°C": [100, 150, 200, 250, 300, 350, 400], "Ti in a cycle": [0, 0, 0, 0, 0, 0, 0], "Si in a cycle": [0, 0, 0, 0, 0, 0, 0], "Ti from the precursor alone": [0, 0, 0, 0, 0, 0, 0], "at_400_°C_where_the_cycles_give_no_growth": {"left_on_each_nm2": {"Si*": 3.8}, "most_limiting_step": "TiCl4* → TiCl3* + Cl*, in the dose and purge of TiCl4. Its barrier on the bare face is 0.54 eV. Made ten times faster both ways, it raises the growth a few cycles later from 1.6e-05 to 9.5e-05, the most of 5 tried that pile up no residue. Over the last 20 of 200 more cycles the mean growth is 0.00016 with that haste, and 1.6e-05 without."}}, "rev-vdW-DF2, if every adsorbate crowds every other": {"50 to 400 °C": "no growth of TiSi2", "425 to 525 °C": "etching", "550 to 650 °C": "etching; a dose converts or removes nearly all of the main solid within reach, so the amounts may depend on that assumed depth"}, "rev-vdW-DF2, if a metal atom can join or leave the film with one halogen, as at a kink": {"50 °C": "no growth of TiSi2, with solid TiCl3 favoured", "75 to 425 °C": "no growth of TiSi2", "450 to 500 °C": "etching", "525 to 650 °C": "etching; a dose converts or removes nearly all of the main solid within reach, so the amounts may depend on that assumed depth"}}, "one_simulated_cycle": {"about": "Cycle 92 of rev-vdW-DF2's simulation at 400 °C, on each nm². Only the largest amounts are given.", "doses": [{"dose": "TiCl4", "gases_given_off_less_taken_up": {"TiCl4(g)": -1.9, "TiCl3(g)": 1.8, "SiCl2(g)": 0.049}, "left_after_its_purge": {"Si*": 3.8, "Cl*": 2.7, "TiCl*": 0.2}, "change_in_solids": {"TiSi2(s)": -0.034}}, {"dose": "SiCl4", "gases_given_off_less_taken_up": {"TiCl4(g)": 0.14, "SiCl4(g)": -0.043}, "left_after_its_purge": {"Si*": 3.8, "Cl*": 2.4, "TiCl*": 0.15}, "change_in_solids": {"TiSi(s)": -0.19, "TiSi2(s)": 0.12}}, {"dose": "H2", "gases_given_off_less_taken_up": {"HCl(g)": 1.8, "H2(g)": -0.92}, "left_after_its_purge": {"Si*": 3.8, "Cl*": 0.64}, "change_in_solids": {"TiSi(s)": 0.17, "TiSi2(s)": -0.093}}]}, "simulated_window_up_to_400_°C": {"rev-vdW-DF2": "none", "r²SCAN+rVV10": "none", "optB88-vdW": "none", "RPBE": "none", "agreement": "No functional has one.", "rev-vdW-DF2, if every adsorbate crowds every other": "none", "rev-vdW-DF2, if a metal atom can join or leave the film with one halogen, as at a kink": "none"}}